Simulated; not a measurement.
{"formula": "SrHfP2", "space_group": "R3m", "property": "electric field gradients and quadrupole couplings", "method": {"name": "r²SCAN", "program": "dft", "known_error": "In our tests on 74 crystals, 83 quadrupole couplings of various elements lay typically 10% from the measured ones, and within 25% four times in five, though small ones can be far off."}, "notes": ["The gradients are for atoms at rest. Vzz is the tensor's principal value of largest size. A coupling is the size of eQVzz/h, for the isotope's tabulated quadrupole moment Q (Stone, IAEA, INDC(NDS)-0833, 2021). A site's number counts its element's sites in the structure's order.", "Spin–orbit coupling is left out, which can move the gradients at and beside Hf. In our tests it moved some heavy elements' by next to nothing, and Bi's in Bi₂Se₃ by over half."], "caution": "Some of these results are doubtful; see the notes after them.", "structure": {"cell": {"a": 3.881, "c": 21.158}, "sites": [["Sr", "3a", 0, 0, 0], ["Hf", "3a", 0, 0, 0.1709], ["P", "3a", 0, 0, 0.5719], ["P", "3a", 0, 0, 0.7678]], "relaxed_in": "r²SCAN", "starting_structure": "a calculated one from the Alexandria database"}, "values": {"sites": {"Sr": {"Vzz_1e21_V_per_m2": -7.24, "asymmetry": 0.0, "isotope": "87Sr", "quadrupole_coupling_size_MHz": 53.4, "highest_NQR_line_MHz": 8.9}, "Hf": {"Vzz_1e21_V_per_m2": -5.56, "asymmetry": 0.0, "Vzz_axis": "along c", "isotope": "177Hf", "quadrupole_coupling_size_MHz": 453, "highest_NQR_line_MHz": 97.0}, "P1": {"Vzz_1e21_V_per_m2": -0.18, "asymmetry": 0.0}, "P2": {"Vzz_1e21_V_per_m2": -0.06, "asymmetry": 0.0}}}, "ground_state": {"method": "r²SCAN", "program": "dft", "energy_above_hull_meV_per_atom": 79, "magnetic_order": "none"}, "notes_on_the_results": {"notes": ["At Sr, P1 and P2, a coarser mesh of k-points may change the gradient by up to a quarter, or by 0.04 × 10²¹ V/m² where it is small.", "The remaining notes are on the crystal's structure and ground state.", "The crystal lies 79 meV per atom above another structure of this formula, one from Alexandria in space group R-3m."]}, "run_times": {"this_property": ["r²SCAN single point with electric field gradients (4 atoms, 13,500 k-points): 16 s on 16 vCPUs (AMD EPYC).", "r²SCAN single point with electric field gradients (4 atoms, 4,624 k-points): 33 s on 4 vCPUs (Intel Xeon).", "Together these used 6.5 vCPU-minutes."]}}